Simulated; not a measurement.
{"formula": "ScFeCo2C", "space_group": "P4/mmm", "property": "plasma frequency and Fermi velocity", "method": {"name": "r²SCAN", "program": "The DFT code and BoltzTraP2 26.3.1", "known_error": "In our tests on 28 metals, its plasma frequencies missed the measured ones by 13% in the median and were mostly too high, most of all in the magnets Fe and FeSn, at 1.7 and 2.6 times the measured."}, "notes": ["BoltzTraP2 interpolated the bands from 440 irreducible k-points. The sums over the Fermi surface are at 300 K, without spin–orbit coupling. The plasma frequency is Drude's, unscreened. All electrons are taken to have one mean free path λ, which isn't calculated. Correlations that make electrons heavier are left out.", "These are the figures of the magnetic order that is given, and can change much with that order.", "The remaining notes are on the crystal's structure and ground state.", "r²SCAN puts the magnetic metals Cr, Fe and Co too low in energy beside many of their compounds, so one that has been made can seem unstable, most of all where that element is among its competing phases.", "r²SCAN can give a metal moments that are too large, or that the real one lacks, and can choose the wrong order."], "caution": "The crystal's structure or ground state is in some doubt; see the notes after the results.", "structure": {"cell": {"a": 3.835, "c": 3.831}, "sites": [["Sc", "1a", 0, 0, 0], ["Fe", "1c", 0.5, 0.5, 0], ["Co", "2e", 0, 0.5, 0.5], ["C", "1d", 0.5, 0.5, 0.5]], "relaxed_in": "r²SCAN", "starting_structure": "a calculated one from the Alexandria database"}, "values": {"plasma_frequency_eV": 1.48, "rms_fermi_velocity_1e5_m_per_s": 1.73, "resistivity_times_mean_free_path_1e-16_ohm_m2": 44.4, "lowest_plasma_frequency_eV": 1.0, "highest_plasma_frequency_eV": 1.67, "resistivity_times_mean_free_path_along_best_axis_1e-16_ohm_m2": 36.7, "resistivity_times_mean_free_path_along_worst_axis_1e-16_ohm_m2": 76.6}, "ground_state": {"method": "r²SCAN", "program": "dft", "energy_above_hull_meV_per_atom": 224, "magnetic_order": "antiferromagnetic"}, "notes_on_the_results": {"notes": ["The plasma frequency is 1.67 eV in the ab plane and 1.00 along c, with a root mean square of 1.48. On their own k-mesh, these sums have 0.32 states per eV and atom at the Fermi level.", "The resistivity times λ is 36.7 × 10⁻¹⁶ Ω m² in the ab plane and 76.6 along c, with a harmonic mean of 44.4.", "The remaining notes are on the crystal's structure and ground state.", "In its magnetic order, a distortion shifts atoms by up to 0.03 Å, which is averaged out in the structure that is given."]}, "run_times": {"this_property": ["r²SCAN single point with band energies, 5 runs (10 atoms, 810 k-points, spin-polarised): from 13 s (bands at 75 k-points) to 37 s (bands at 440 k-points) on 16 vCPUs (AMD EPYC), summing to 2.3 min.", "BoltzTraP2, band interpolation and Boltzmann transport, 3 runs (10 atoms, 10 bands): from 5 s (75 irreducible k-points) to 8 s (440 irreducible k-points) on 4 vCPUs (AMD EPYC), summing to 19 s.", "Together these used 38 vCPU-minutes."]}}